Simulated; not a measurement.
{"formula": "ZrNiRhSi2", "space_group": "I-4m2", "property": "magnetic ground state among collinear orders", "method": {"name": "r²SCAN", "program": "dft", "known_error": "On metals of V to Ni other than oxides and halides in our tests, it told rightly whether a magnet has a net moment or is an antiferromagnet in 82 of 96, made strong magnets' net moments 14% too large on average, and gave moments to 13 of 22 that have no magnetic order. Its competing phases and elements may have used any of our builds. Put on one zero, their energies agreed within 0.13 meV per atom in nine of ten, but about one magnetic run in fifty ended in another state."}, "notes": ["The moments are spins alone, and a site's is that within a sphere whose radius is about 0.4 of its atom's shortest bond.", "Plain r²SCAN's moments in the antiferromagnetic metals that we tested were about right where the measured ones are large, but 1 to 2 μB too high where those are about 2 μB or less. Plain r²SCAN also gives moments, small or large, to many metals that have no magnetic order."], "caution": "Some of these results are doubtful; see the notes after them.", "values": {"magnetic_order": "antiferromagnetic", "kind_of_order_is_decided_in_this_method": false, "net_moment_μB_per_formula_unit": 0.0, "site_moments_μB": {"Ni": [0.21, -0.21]}, "list_of_orders": [{"order": "the ground state's order (spins opposed in all of the Ni–Ni pairs at 3.79 Å)", "energy_meV_per_magnetic_atom": -3.8}, {"order": "no moments", "energy_meV_per_magnetic_atom": 0}]}, "structure": {"cell": {"a": 3.789, "c": 10.026}, "sites": [["Zr", "2a", 0, 0, 0], ["Ni", "2c", 0, 0.5, 0.25], ["Rh", "2d", 0, 0.5, 0.75], ["Si", "4e", 0, 0, 0.3848]], "relaxed_in": "r²SCAN", "starting_structure": "a calculated one from the Open Quantum Materials Database"}, "ground_state": {"method": "r²SCAN", "program": "dft", "energy_above_hull_meV_per_atom": 29}, "notes_on_the_results": {"notes": ["By their coarse meshes of k-points, the list's energies can be several meV off.", "The magnetic order is undecided, since the lowest states are too close to rank with confidence. The values are for one of them. Spins are opposed in all of the Ni–Ni pairs at 3.79 Å and in none at 5.36 Å. The spins form alternating (110) layers, 2.7 Å apart. Only some starts reach its moments, and DFT often gives such a metal moments that the real one lacks, so this one's may not be real.", "This is the lowest state found from six collinear starts. The list's distances and energies, per Ni, are from rougher runs with fewer k-points, on the structure relaxed from parallel spins. With the full k-points, and relaxed only where that promised a gain, this state lies 2.1 meV per Ni below the state without moments. Relaxing this order promised next to no gain, so its structure is the one to which the parallel start relaxed."]}}